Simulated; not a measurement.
{"material": "amorphous Si₇₈Mg₂₂ oxynitride with 78% N", "nominal_atomic_percent": {"Mg": 9.65, "N": 43.8, "O": 12.35, "Si": 34.2}, "how_its_cells_were_made": "The learned potential PET-MAD-S 1.6 cooled 6 melts of about 100 atoms (starting temperature 3700 to 3900 K) at 81 to 87 K/ps, with its pressure corrected to DFT's, to 45% of their starting temperature, and then to 300 K in a few ps. VASP, in r²SCAN+rVV10 without spin, then relaxed each glass's atoms and volume at 0 K. Springs kept the hot anions from pairing. So fast a quench leaves more disorder than a real glass has, and the composition may really crystallise or unmix.", "cell": "Number 3 of 6. One cell's values scatter about the glass's.", "atoms_in_the_cell": {"Mg": 10, "N": 44, "O": 12, "Si": 34}, "structure": {"method": "A learned potential's quench, last relaxed in r²SCAN+rVV10 by our DFT code.", "cubic_cell_side_angstrom": 10.303, "positions_angstrom": {"Mg": [[9.81, 1.4, 8.78], [3.94, 1.81, 4.4], [6.03, 4.23, 5.89], [4.37, 3.25, 7.87], [8.17, 3.8, 3.27], [3.38, 8.43, 0.98], [10.15, 8.21, 5.55], [9.63, 1.18, 4.78], [1.08, 5.82, 7.56], [9.06, 1.15, 1.31]], "N": [[5.45, 1.78, 3.26], [6.49, 2.71, 9.19], [6.8, 5.13, 3.99], [4.51, 1.72, 0.71], [10.01, 4.34, 2.27], [4.84, 4.26, 1.92], [3.34, 4.32, 9.29], [2.04, 9.9, 7.8], [0.83, 1.36, 6.13], [5.25, 6.18, 10.23], [8.58, 9.7, 5.22], [2.79, 6.44, 1.01], [7.96, 5.03, 0.29], [1.39, 8.08, 9.76], [6.8, 0.06, 10.06], [2.29, 0.14, 0.23], [4.72, 6.52, 2.83], [9.43, 6.14, 7.33], [7.8, 3.84, 6.86], [4.35, 0.91, 8.53], [8.26, 1.14, 7.52], [0.73, 4.98, 9.91], [9.64, 10.09, 10.15], [8.42, 8.76, 7.94], [3.63, 0.44, 5.8], [1.62, 2.24, 8.71], [10.11, 6.75, 1.1], [0.77, 9.06, 2.15], [6.13, 9.65, 6.73], [7.6, 10.16, 2.43], [1.93, 2.85, 1.14], [9.26, 5.16, 4.83], [1.49, 3.94, 3.98], [8.67, 7.62, 3.5], [7.16, 2.61, 1.61], [7.52, 8.03, 0.37], [3.22, 7.02, 8.11], [6.1, 8.69, 4.1], [4.83, 5.28, 7.3], [5.7, 2.17, 6.62], [2.59, 0.96, 2.93], [7.31, 7.15, 5.93], [4.33, 4.15, 4.6], [4.42, 7.53, 5.46]], "O": [[2.75, 3.23, 6.41], [3.22, 8.65, 3.16], [10.25, 1.73, 2.82], [5.11, 8.99, 1.48], [8.02, 2.05, 4.13], [2.42, 5.7, 5.86], [1.37, 9.52, 4.82], [0.34, 3.94, 6.96], [7.04, 6.54, 8.52], [9.13, 2.65, 10.18], [1.1, 7.74, 6.92], [0.77, 6.71, 3.62]], "Si": [[4.59, 7.93, 3.72], [0.8, 9.44, 0.39], [9.16, 4.68, 6.56], [6.96, 6.46, 10.11], [0.92, 3.01, 2.53], [2.03, 0.14, 6.13], [7.91, 6.3, 4.51], [10.15, 7.6, 2.54], [4.29, 5.79, 1.31], [5.2, 5.01, 3.44], [7.74, 9.09, 3.83], [3.8, 6.41, 6.56], [5.58, 1.27, 9.72], [5.37, 2.68, 1.84], [7.64, 3.29, 0.07], [1.99, 9.73, 3.28], [8.18, 9.29, 9.56], [8.11, 7.11, 7.48], [4.95, 0.65, 6.83], [2.65, 0.73, 8.9], [7.16, 2.43, 7.49], [5.96, 8.25, 5.76], [6.59, 9.31, 1.12], [0.29, 5.14, 3.75], [7.03, 1.42, 3.04], [1.94, 3.67, 9.89], [1.33, 6.53, 0.27], [1.34, 2.65, 7.02], [4.23, 5.72, 8.87], [9.64, 5.14, 0.74], [1.98, 8.24, 8.15], [7.87, 9.99, 6.8], [2.77, 4.28, 5.09], [2.9, 1.39, 1.33]]}}, "density": {"method": "The volume that VASP's r²SCAN+rVV10 gave after the learned potential's quench.", "known_error": "It was 4% from the measured density (root mean square) in 45 oxide glasses and dense films.", "g_per_cm3": 3.05}, "thermal_conductivity": {"method": "Calculated by the harmonic theory of Allen and Feldman, in r²SCAN+rVV10 without spin, by our plane-wave PAW DFT code. That relaxed the cell's atoms again at its volume, to 0.003 eV/Å, and found its force constants by perturbation theory, at 500 eV and Γ. They were interpolated to 4×4×4 wavevectors, with the long-ranged forces of the Born charges. A mode's diffusivity sums its couplings to the others by the heat flux, and we gave that sum's delta function a Gaussian's standard deviation of 1.7 meV, which is four spacings of the lower half of the modes. The modes have Bose–Einstein statistics, and the structure is frozen at every temperature. Anharmonicity, the long free paths of sound waves, any electrons' heat and a film's interfaces are left out.", "known_error": "It usually reads low, and it failed its check on films. For about 55 bulk oxide glasses at room temperature, it gave a median 0.8 of the measured value, and 0.65 to 1.1 for eight in ten. About a quarter of those were measured as diffusivities, which we multiplied by our own heat capacities. For 19 oxide and nitride films the median was 0.8 too, but that range was 0.5 to 1.6, and it predicted the changes between one laboratory's films no better than assuming none. In–Zn and In–Ga–Zn oxides read 0.45 to 0.75, and no oxide of Hf or Zr could be checked. Other temperatures are nearly unchecked, and the cold values can be much lower still, as Si₃N₄'s was at 100 K.", "cautions": ["Some of these results are doubtful; see the notes after them."], "at_300_k_w_per_m_k": 1.35, "along_x_y_and_z_at_300_k_w_per_m_k": [1.39, 1.33, 1.33], "by_temperature_w_per_m_k": {"100 K": 0.497, "150 K": 0.806, "200 K": 1.04, "250 K": 1.22, "300 K": 1.35, "400 K": 1.53, "500 K": 1.63, "600 K": 1.7}, "notes_on_the_results": {"cautions": ["In this cell, the Bragg reflections are near or over our limit for a glass, so there may be some crystalline order.", "In this cell, halving or doubling the Gaussian changes the value at 100 K by 13%."]}}, "dielectric_response": {"method": "Perturbation theory in r²SCAN+rVV10 by our DFT code, on a shifted 2×2×2 mesh, with the ions' part from the harmonic modes at Γ. One soft mode can dominate that part in a cell.", "known_error": "These weren't themselves checked against measurements. In 356 oxide cells both constants were a median 2% above those of a method in VASP, whose static constant erred by about 25% against measured oxides. That one was 1.6 to 1.8 times too high for five of nine films with much La or Zr, and only 0.4 to 0.6 of the four highest measured constants, those of Nb₂O₅, SrTa₂O₆, LaLuO₃ and a bismuth borate.", "electronic_dielectric_constant": 3.78, "static_dielectric_constant": 9.34, "mean_born_charges_e": {"Mg": 2.15, "N": -2.42, "O": -2.02, "Si": 3.21}}, "run_times": ["r²SCAN+rVV10 relaxation, perturbation theory with a field and Allen–Feldman sums in our DFT code (100 atoms): 357 s on 16 vCPUs (AMD EPYC)."]}